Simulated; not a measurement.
{"formula": "V3Rh2Pt", "space_group": "P4/mmm", "property": "altermagnetism and spin splitting", "method": {"name": "r²SCAN", "program": "dft", "known_error": "Its classing of a given order agreed with a second analysis for all 137 antiferromagnets in our tests, so it is as sure as the calculated order and structure."}, "notes": ["The values leave out spin–orbit coupling.", "The remaining notes are on the crystal's structure and ground state.", "r²SCAN can give a metal moments that are too large, or that the real one lacks, and can choose the wrong order."], "values": {"is_altermagnet": false, "largest_spin_moment_within_a_sphere_μB": 0.8}, "structure": {"cell": {"a": 2.716, "c": 11.144}, "sites": [["V", "1a", 0, 0, 0], ["V", "2g", 0, 0, 0.3262], ["Rh", "2h", 0.5, 0.5, 0.1619], ["Pt", "1d", 0.5, 0.5, 0.5]], "relaxed_in": "r²SCAN", "starting_structure": "a calculated one from the Alexandria database"}, "ground_state": {"method": "r²SCAN", "program": "dft", "energy_above_hull_meV_per_atom": 45, "magnetic_order": "antiferromagnetic"}, "notes_on_the_results": {"notes": ["In the calculated order, spins are opposed in all of the V2–V2 pairs at 2.72 Å and in none at 3.84 Å. An element's sites are numbered as they come in the structure. The real crystal's pattern can be another.", "It isn't an altermagnet, since a translation takes one spin's atoms to the other's, which makes the two spins' bands the same at every k-point. None of the orders that were searched is one."]}}